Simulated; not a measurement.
{"formula": "MgNi5Al4", "space_group": "P4/mmm", "property": "optical response and colour of a metal", "method": {"name": "r²SCAN", "program": "dft", "known_error": "In our tests on 21 metals, its reflectance near 633 nm missed the measured one by 4 percentage points in the median, but by 19 to 28 in copper, TiN and AuAl₂, and in an earlier test by 38 in VN."}, "notes": ["The spectrum is that of independent particles, without local fields or spin–orbit coupling. The free electrons' damping isn't calculated, but taken as 0.1 eV. The transitions between bands are smeared by 0.1 eV, and their lifetimes, which would smooth peaks and dips, are left out.", "A reflectance is a flat surface's at normal incidence, and the colour is that of its mirror reflection in daylight. They and ε are means over polarisations. The film is free-standing and has that mean ε, and the sunlight is AM1.5G. The sphere is far smaller than the wavelength, and a value for a range is a mean over photon energy. The dip is the lowest clear local minimum from 390 to 750 nm, and its place is only rough.", "The lowest plasmon is taken as the first energy at which ε₁ rises through zero with an ε₂ under 2, or under 5 if that zero is sharp. The strongest peak of energy loss can lie far higher. Over 8 eV ε₁ often grazes zero, so the plasmon can be many eV wide, and another zero could have counted. Its energy hasn't been tested against measurement."], "structure": {"cell": {"a": 2.865, "c": 14.799}, "sites": [["Mg", "1a", 0, 0, 0], ["Ni", "1d", 0.5, 0.5, 0.5], ["Ni", "2h", 0.5, 0.5, 0.1179], ["Ni", "2h", 0.5, 0.5, 0.3076], ["Al", "2g", 0, 0, 0.2088], ["Al", "2g", 0, 0, 0.4034]], "relaxed_in": "r²SCAN", "starting_structure": "a calculated one from the Alexandria database"}, "values": {"unscreened_plasma_energy_of_free_electrons_eV": 6.34, "least_unscreened_plasma_energy_over_polarisations_eV": 5.76, "polarisation_of_plasmon_and_onset": "across c", "lowest_plasmon_eV": 17.6, "interband_onset_eV": null, "reflectance_percent": {"450 nm": 49, "550 nm": 39, "633 nm": 42, "650 nm": 45}, "permittivity_at_633_nm": {"ε1": -1.2, "ε2": 8.1}, "dip_in_reflectance": {"wavelength_nm": 520, "reflectance_percent": 39}, "interband_ε2": {"0.5 eV": 47, "0.75 eV": 17, "1 eV": 9.2, "1.25 eV": 8.1, "1.5 eV": 7.4, "2 eV": 7.8, "3 eV": 11, "5 eV": 7.8}, "plasmonic_quality_−ε1/ε2_at_633_nm": 0.15, "colour_CIELAB": {"L*": 69, "a*": 6, "b*": -9, "C*": 10}, "sunlight_absorbed_by_an_opaque_piece_percent": 37, "daylight_through_a_10_nm_film_percent": 41, "width_of_hyperbolic_range_eV": 0.0, "absorption_of_a_small_sphere_in_water_um2_per_um3": {"400 to 700 nm": 22, "700 to 1350 nm": 7.9}, "mean_interband_ε2_from_800_to_2500_nm": 14}, "ground_state": {"method": "r²SCAN", "program": "dft", "energy_above_hull_meV_per_atom": 4, "magnetic_order": "none"}, "notes_on_the_results": {"notes": ["The free electrons' plasma energy is 6.34 eV (6.6 across c and 5.8 along c). The plasmon is given for light polarised across c, where the crystal conducts best. That polarisation's ε₁ first rises through zero at 2.02 eV, but with an ε₂ of 8.2 that is too damped to count as a plasmon. The lowest zero that is sharp, or has little loss, is the plasmon at 17.60 eV.", "Up to 8 eV, the mean ε₂ of the transitions between bands has local peaks of 14 at 2.7 eV and 14 at 4.6 eV. For light polarised across c, the ε₂ of the transitions between bands is already over 1 at 0.3 eV, the lowest energy that is looked at, so no onset is given. A clear window, in which it stays under 1 just above the plasmon, is looked for only where the plasmon lies under 5 eV.", "At 633 nm, depending on the polarisation, it reflects 41% across c and 44% along c, a contrast of 3 points.", "Between 0.5 and 5 eV, a small sphere of it in water absorbs with its most prominent peak at 3.40 eV, where its cross-section for each volume is 41 μm² per μm³ and ε is −0.50 + 6.9i for the polarisation that absorbs most. By 5 eV that cross-section has risen further, to 65. The sphere's plasmon needs ε₁ near −3.5 and a small ε₂.", "From 5.40 eV to 6.14 eV, ε₁ is negative for one polarisation and positive for another, and that is the widest of several such stretches. But to count as hyperbolic it has to be larger in size than ε₂ in both, and no such range is 0.05 eV wide. Within that stretch it comes nearest at 5.88 eV, where ε is −0.51 + 7.3i across c and 0.59 + 7.2i along c."]}, "run_times": {"this_property": ["r²SCAN single point with independent-particle optics (10 atoms, 484 k-points, 242-point k-mesh for the optics, 124 bands, k·p interpolation between the k-points): 99 s on 4 vCPUs (AMD EPYC)."]}}